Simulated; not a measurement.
{"title": "H₂O breaking the Ge–Ge dimer bond of (*Ge)₂(*GeH)Ge(CH₃), on Ge(100)-(2×1), with one H on each dimer atom", "sort": "cleavage of a dimer bond", "process": "chemical etching, by neutral molecules or atoms in a vacuum, with no ions, light or solvent", "equation": "(*Ge)₂(*GeH)Ge(CH₃) + H₂O(g) → (*Ge)₂Ge(CH₃)(OH) + *GeH₂", "notation": "A star marks an atom that is bound to the rest of the solid, a dot a dangling bond, and (g) one molecule or atom in the gas.", "surface": "Ge(100)-(2×1), with one H on each dimer atom. On the reacting Ge atom, CH₃ took the place of H.", "molecules": ["H₂O, water"], "series": [{"series": "A molecule breaks one of a surface atom's bonds (the proton's relay: none; the surface: Ge(100)-(2×1), with one H on each dimer atom; the site: 1; the bond: to *GeH (a dimer bond); the atom's end groups: (CH₃); the atom's bonds to the solid: 3)", "what_changes": "the etchant", "here": "H₂O"}, {"series": "A molecule breaks one of a surface atom's bonds (the etchant: H₂O; the proton's relay: none; the surface: Ge(100)-(2×1), with one H on each dimer atom; the site: 1; the bond: to *GeH (a dimer bond); the atom's bonds to the solid: 3)", "what_changes": "the atom's end groups", "here": "(CH₃)"}, {"series": "A molecule breaks one of a surface atom's bonds (the etchant: H₂O; the proton's relay: none; the atom's end groups: (CH₃); the atom's bonds to the solid: 3; the kind of bond: one to the solid)", "what_changes": "the surface and its site", "here": "Ge(100)-(2×1), with one H on each dimer atom; site 1; (*Ge)₂(*GeH)Ge(CH₃); bond to *GeH (a dimer bond)"}], "method": {"slab": "The slab was cut from the bulk crystal, with 7 atomic layers and an H-capped back. The lowest 2 layers and their H are held. For this record DFT relaxed all but the 32 held atoms of the slab's 83 (Ge₅₆CH₂₆), in a periodic cell of 11.31 by 11.31 Å at 90° (1.28 nm²) that is 25 Å high. The cell's sides and the held atoms' places were set beforehand, with our DFT code, another plane-wave PAW code.", "dft": "Plane-wave PAW DFT in VASP 6.6.1, with a cutoff of 500 eV, a 2×2 mesh of k-points shifted from Γ by 0.5 and 0.5 of a step, Gaussian smearing of 0.01 eV and a dipole correction. Each gas is one molecule in a box, at the same cutoff. The PAW datasets are VASP's C_GW_new, Ge_GW, Ge_d, H_GW and O_GW_new, whose projectors are applied in real space on slabs. Of an element's two, the one with the d shell as valence is for its atoms in the bonds that the search named, those that leave, those bound to N, O or F before the step, and a gas's. Structures were converged on r²SCAN+rVV10's own forces, to 0.045 eV/Å unless a doubt says otherwise, by our optimiser, in which a learned potential only chooses the next point. A few later relaxations took BFGS steps instead. Each energy is then a single point from a fresh start, with its total moment held at a whole number. Where a closed shell on a slab had orbitals that polarise easily, or a narrow gap, a start with opposed moments was tried too, and a triplet if that won, if the gap was narrow or, in r²SCAN+rVV10, if one atom had filled and empty levels close together. A molecule with a small gap was tried at other total moments. Other methods began from r²SCAN+rVV10's moments, and on a slab kept an open shell's total. The lowest state is given, and that search can miss a lower one. The values in HSE06-D3(BJ), rev-vdW-DF2 and RPBE are such single points on r²SCAN+rVV10's structures, and not those methods' own minima or saddles. RPBE has no dispersion term, so can put a state that dispersion binds, as it does a large adsorbed molecule, far too high. Short launches in RPBE start each run, seed its spins, and print the charges of r²SCAN+rVV10's orbitals, which they then hold still. Their energies and forces, of which VASP can warn, aren't used. HSE06's exact exchange is on VASP's coarser grid (PRECFOCK = Fast), which by an estimate puts about 1% of such cases off by 0.02 to 0.05 eV, or over 10% of a small value.", "search": "Paths were searched with the potential PET-MAD (PET-MAD-S 1.6, learned from r²SCAN without spin), with D3(BJ) added. From 1 choice of reacting atoms it relaxed 99 poses with the bonds half made, tried to climb from 5 of them to saddles, and drove the bonds from 10 other starts, and found 13 paths, repeats included. 3 of the lowest paths were then tried in DFT. The record gives one that runs downhill from the gas if there is one, and otherwise the lowest, preferring those without side reactions. Each saddle has a negative curvature in DFT, and was followed down on both sides. A lower path, or another reaction altogether, may exist. Any barrier between the gas and the path's start wasn't searched for in DFT. Beside those counts, a second search from 27 new starts, with another learned potential, offered DFT one further path. The lowest product was also sought by a second search, from new starts.", "clusters": "A value “on a cluster” is the slab's in HSE06-D3(BJ), plus the named method's less HSE06-D3(BJ)'s on CH18Ge9O, which is cut from each structure around the reacting atoms, with H on its 12 cut bonds. A gas is its own cluster. Those runs are PySCF's, all-electron and scalar-relativistic (X2C), with density fitting and no counterpoise correction. The functionals are in x2c-TZVPPall with added diffuse functions, and the VV10 and rVV10 terms are evaluated on densities that were converged without them. Whatever the cluster leaves out, such as most of a molecule's binding by dispersion, stays the hybrid's. As a test of the cut, the change from r²SCAN+rVV10 to HSE06-D3(BJ) in the barrier differs by 0.02 eV between cluster and slab, or 1% of that value. In six steps of deposition, ωB97M-V's values on a cluster lay a mean 0.07 eV (6%) from its values on the whole slab in our DFT code, mostly binding more, and 0.19 eV (25%) for one adsorption.", "zero_point_terms": "They are harmonic, from the vibrations of 14 atoms at and around the reacting bonds, with all the others held. DFT's are from central differences of 0.03 Å, which soften the turning of an X–H, so that a free H₂'s or HF's reads up to about 200i cm⁻¹. "}, "known_errors": ["Where 17 saddles from the same search were set against experiments, mostly for small molecules on silicon and metals, r²SCAN+rVV10's energy from the gas was off by 0.38 eV on average (70% of their mean size), and too low in 16. Against seven measured activation energies of eliminations from silanes, halodisilanes and germanes in the gas, r²SCAN+rVV10 with zero-point terms was off by 0.18 eV on average (8%), and missed our mark on the changes between like reactions (0.28 eV off, or about 100% of their mean size). On those molecules ωB97M-V (7%) and CCSD(T) (5%) met our marks. The highest step of one atom's removal didn't predict the measured activation energies of eight whole etches of Si and SiO₂, and missed our mark. Three of those, all by halogens or their atoms, had a stage for which no path to a stable product was found, and the other five were off by 0.8 eV on average (about 80%). These checks, and any counts of repeated searches, are from calculations in our DFT code, another code. The quickest 26 of 28 steps that were searched afresh in both codes had the same sort of outcome, though in one a search found only a part of the path. Their r²SCAN+rVV10 barriers and other energies differed by a mean 0.018 eV (under 2%), and by at most 0.05 eV but for two reaction energies (0.13 and 0.28 eV), whose searches probably found different products. The other 2 weren't compared.", "In a random 44 steps with a whole barrier, a harder search from another seed moved that by a mean 0.04 eV (3%), and lowered no highest saddle by over 0.05 eV, but in two it found only a barrier 0.3 or 0.5 eV (5 or 48%) higher. Of eight with a partial or stray path, it lowered one by 1.05 eV (75% of those barriers' mean). Of 11 with no barrier, it gave a saddle in one. ", "Energies are electronic ones, extrapolated to no smearing, with no zero-point, thermal or entropy terms and no spin–orbit coupling. They hold for this slab and coverage, and the slab's size wasn't varied for this case."], "reacting_bonds": {"mechanism_searched": "The reacting Ge atom gains OH, and the Ge atom from which it parts gains H.", "site_and_mechanism": "directly", "bonds_to_form": ["Ge49–O84", "Ge52–H85"], "bonds_to_break": ["O84–H85", "Ge49–Ge52"]}, "outcome": "One saddle was found on the path.", "values": [{"quantity": "barrier", "definition": "The energy of the saddle less that of the path's start.", "eV": {"r²SCAN+rVV10": 1.37, "HSE06-D3(BJ)": 1.43, "rev-vdW-DF2": 1.25, "RPBE": 1.52, "ωB97M-V on a cluster": 1.49}, "agreement": "The slab's 3 methods with dispersion span 0.18 eV, or 13% of r²SCAN+rVV10's value.", "zero_point_term_to_add_eV": {"r²SCAN+rVV10": -0.01}}, {"quantity": "saddle's energy from the gas", "definition": "The energy of the saddle less that of the reactants apart. It's negative where the saddle lies below the gas's level.", "eV": {"r²SCAN+rVV10": 1.15, "HSE06-D3(BJ)": 1.24, "rev-vdW-DF2": 1.04, "RPBE": 1.56, "ωB97M-V on a cluster": 1.3}, "agreement": "The slab's 3 methods with dispersion agree on the sign, and span 0.20 eV, or 17% of r²SCAN+rVV10's value. RPBE, without dispersion, has the same sign as r²SCAN+rVV10.", "zero_point_term_to_add_eV": {"r²SCAN+rVV10": 0.04}}, {"quantity": "reverse barrier", "definition": "The energy of the saddle less that of the path's end.", "eV": {"r²SCAN+rVV10": 1.08, "HSE06-D3(BJ)": 1.07, "rev-vdW-DF2": 0.9, "RPBE": 0.89, "ωB97M-V on a cluster": 1.28}, "agreement": "The slab's 3 methods with dispersion span 0.18 eV, or 17% of r²SCAN+rVV10's value.", "zero_point_term_to_add_eV": {"r²SCAN+rVV10": 0.06}}, {"quantity": "largest rise", "definition": "Each method's own largest rise from one state to a later one, between the reactants and the products, among the states that it calculated. In r²SCAN+rVV10 it's from the path's start to the saddle.", "eV": {"r²SCAN+rVV10": 1.37, "HSE06-D3(BJ)": 1.43, "rev-vdW-DF2": 1.25, "RPBE": 1.56, "ωB97M-V on a cluster": 1.49}, "agreement": "The slab's 3 methods with dispersion span 0.18 eV, or 13% of r²SCAN+rVV10's value.", "zero_point_term_to_add_eV": {"r²SCAN+rVV10": -0.01}}, {"quantity": "adsorption energy", "definition": "The energy of the path's start less that of the reactants apart. It's negative where the gas binds, before it reacts. Only places near the reacting sites were searched.", "eV": {"r²SCAN+rVV10": -0.22, "HSE06-D3(BJ)": -0.19, "rev-vdW-DF2": -0.2, "RPBE": 0.04, "ωB97M-V on a cluster": -0.19}, "agreement": "The slab's 3 methods with dispersion agree on the sign, and span 0.03 eV, or 14% of r²SCAN+rVV10's value. RPBE, without dispersion, has the opposite sign to r²SCAN+rVV10.", "zero_point_term_to_add_eV": {"r²SCAN+rVV10": 0.05}}, {"quantity": "reaction energy", "definition": "The energy of the path's end less that of the reactants apart. It's negative where the step releases energy. The product is the minimum in which this path ends, and may not be the lowest.", "eV": {"r²SCAN+rVV10": 0.07, "HSE06-D3(BJ)": 0.17, "rev-vdW-DF2": 0.14, "RPBE": 0.67, "ωB97M-V on a cluster": 0.02}, "agreement": "The slab's 3 methods with dispersion agree on the sign, and span 0.10 eV. RPBE, without dispersion, has the same sign as r²SCAN+rVV10.", "zero_point_term_to_add_eV": {"r²SCAN+rVV10": -0.02}}, {"quantity": "reaction energy to the lowest product found", "definition": "The same equation's energy, to the lowest product found, which was built from another form of it by exchanging the places of unlike groups on one or two atoms, and relaxed by DFT. No path to that product was calculated. This case's series take this value. Its route or site: directly. In it Ge49 is bonded to O84, C80, Ge42 and Ge41; Ge52 is bonded to H85, H75, Ge44 and Ge45; O84 is bonded to H86 and Ge49; H85 is bonded to Ge52.", "eV": {"r²SCAN+rVV10": 0.0, "HSE06-D3(BJ)": 0.13, "rev-vdW-DF2": 0.09, "RPBE": 0.61}, "agreement": "The slab's 3 methods with dispersion span 0.13 eV."}], "rate_constants": {"about": "log₁₀ of rates in s⁻¹ over one saddle at one site, by harmonic transition-state theory. Each takes its method's energies, and r²SCAN+rVV10's quantum vibrations of the atoms that the zero-point terms cover, with those under 50 cm⁻¹ raised to that. The spread is that of the methods with dispersion. It isn't the whole error, since tunnelling, other paths, anharmonic motion and the other atoms' entropy are left out. None is given where a barrier is too low for the theory, or from a molecule that the method binds by under 3kT. They haven't been checked against measurements, and aren't rates of growth or etching.", "tables": [{"of": "From the gas over the saddle. It's for a free site and an ideal gas at 1 Torr, and holds while adsorbed molecules mostly desorb again. None is given where they would mostly fill the site.", "rates": [{"celsius": 25, "log10_per_second": {"r²SCAN+rVV10": -17.4, "HSE06-D3(BJ)": -18.9, "rev-vdW-DF2": -15.6, "RPBE": -24.4, "ωB97M-V on a cluster": -20.0}, "spread_in_decades": 4.4}, {"celsius": 250, "log10_per_second": {"r²SCAN+rVV10": -8.9, "HSE06-D3(BJ)": -9.7, "rev-vdW-DF2": -7.8, "RPBE": -12.8, "ωB97M-V on a cluster": -10.3}, "spread_in_decades": 2.5}, {"celsius": 600, "log10_per_second": {"r²SCAN+rVV10": -4.2, "HSE06-D3(BJ)": -4.7, "rev-vdW-DF2": -3.6, "RPBE": -6.6, "ωB97M-V on a cluster": -5.0}, "spread_in_decades": 1.4}]}, {"of": "From the path's start over the saddle. The molecule can desorb instead, so this doesn't rank gases by how readily they react.", "rates": [{"celsius": 25, "log10_per_second": {"r²SCAN+rVV10": -11.6, "HSE06-D3(BJ)": -12.6, "rev-vdW-DF2": -9.5, "RPBE": null, "ωB97M-V on a cluster": -13.5}, "spread_in_decades": 4.0}, {"celsius": 250, "log10_per_second": {"r²SCAN+rVV10": -1.9, "HSE06-D3(BJ)": -2.5, "rev-vdW-DF2": -0.7, "RPBE": null, "ωB97M-V on a cluster": -3.0}, "spread_in_decades": 2.3}]}, {"of": "Backwards from the path's end over the saddle.", "rates": [{"celsius": 25, "log10_per_second": {"r²SCAN+rVV10": -7.3, "HSE06-D3(BJ)": -7.1, "rev-vdW-DF2": -4.3, "RPBE": -4.1, "ωB97M-V on a cluster": -10.7}, "spread_in_decades": 6.4}, {"celsius": 250, "log10_per_second": {"r²SCAN+rVV10": 1.0, "HSE06-D3(BJ)": 1.1, "rev-vdW-DF2": 2.8, "RPBE": 2.8, "ωB97M-V on a cluster": -0.9}, "spread_in_decades": 3.7}, {"celsius": 600, "log10_per_second": {"r²SCAN+rVV10": 5.4, "HSE06-D3(BJ)": 5.5, "rev-vdW-DF2": 6.5, "RPBE": 6.5, "ωB97M-V on a cluster": 4.3}, "spread_in_decades": 2.2}]}]}, "states": {"about": "All of these are r²SCAN+rVV10's, unless a key names another method. An atom's number is its place in the cell, and a bonded neighbour is any atom within about 1.3 times the sum of the covalent radii, which at a saddle can be a mere contact. Energies count from the surface before the step, with any arriving gas far away. An imaginary wavenumber is from DFT's curvature along a direction that the optimiser's model gave, so its size is roughly a lower limit. Stiff vibrations are the harmonic ones above 1300 cm⁻¹, of the atoms around the reacting bonds alone. A slab's gap and edges are those of the whole thin slab at its k-points, surface states and underside included, so they aren't the material's own. Those points omit Γ, so they can overstate even the slab's gap, and serve only to compare states. Where a molecule has no bound empty level, its LUMO is a state of its box. The dipole is the whole cell's, and is positive where its positive end is on top. Bader's charges are left out where their basins were doubtful, and on a slab with covalent bonds between like atoms, where their signs can mislead. Hirshfeld's are on another scale, and are usually several times smaller. ", "in_order": [{"state": "the surface before the step", "is": "a minimum", "lengths_Å": {"Ge49–Ge52": 2.5}, "stiff_vibrations_per_cm": [1437, 1440, 2039, 3027, 3122, 3126], "bonded_neighbours_Å": {"Ge49": "C80 1.97, Ge42 2.45, Ge41 2.45, Ge52 2.50", "Ge52": "H75 1.54, Ge45 2.45, Ge44 2.45, Ge49 2.50"}, "hirshfeld_charges_e": {"Ge49": 0.12, "Ge52": 0.05}, "gap_eV": {"r²SCAN+rVV10": 1.39, "HSE06-D3(BJ)": 1.75}, "band_edges_from_the_vacuum_eV": {"r²SCAN+rVV10": {"highest_filled": -4.78, "lowest_empty": -3.39}, "HSE06-D3(BJ)": {"highest_filled": -4.97, "lowest_empty": -3.23}}, "dipole_e_Å": 0.08}, {"state": "the arriving gas", "is": "a molecule of H₂O", "lengths_Å": {"O84–H85": 0.96}, "stiff_vibrations_per_cm": [1629, 3778, 3882], "bonded_neighbours_Å": {"O84": "H85 0.96, H86 0.96", "H85": "O84 0.96"}, "hirshfeld_charges_e": {"O84": -0.31, "H85": 0.15}, "homo_lumo_gap_eV": {"r²SCAN+rVV10": 7.19, "HSE06-D3(BJ)": 7.95}}, {"state": "the path's start", "is": "a minimum", "energy_eV": -0.22, "lengths_Å": {"Ge49–O84": 3.69, "Ge52–H85": 3.01, "O84–H85": 0.96, "Ge49–Ge52": 2.51}, "bonded_neighbours_Å": {"Ge49": "C80 1.96, Ge42 2.45, Ge41 2.45, Ge52 2.51", "Ge52": "H75 1.55, Ge45 2.45, Ge44 2.45, Ge49 2.51", "O84": "H86 0.96, H85 0.96", "H85": "O84 0.96"}, "hirshfeld_charges_e": {"Ge49": 0.12, "Ge52": 0.06, "O84": -0.27, "H85": 0.13}, "gap_eV": {"r²SCAN+rVV10": 1.39, "HSE06-D3(BJ)": 1.75}, "dipole_e_Å": 0.04}, {"state": "the saddle", "is": "a saddle", "energy_eV": 1.15, "lengths_Å": {"Ge49–O84": 2.23, "Ge52–H85": 2.23, "O84–H85": 1.0, "Ge49–Ge52": 3.4}, "angles_deg": {"H85–O84–Ge49": 95, "Ge52–Ge49–O84": 64, "O84–H85–Ge52": 153, "Ge49–Ge52–H85": 48}, "bonded_neighbours_Å": {"Ge49": "C80 1.96, O84 2.23, Ge41 2.44, Ge42 2.47", "Ge52": "H75 1.56, Ge45 2.43, Ge44 2.45", "O84": "H86 0.97, H85 1.00, Ge49 2.23", "H85": "O84 1.00"}, "hirshfeld_charges_e": {"Ge49": 0.24, "Ge52": -0.04, "O84": -0.19, "H85": 0.09}, "gap_eV": {"r²SCAN+rVV10": 1.3, "HSE06-D3(BJ)": 1.68}, "dipole_e_Å": 0.09}, {"state": "the path's end", "is": "a minimum", "energy_eV": 0.07, "lengths_Å": {"Ge49–O84": 1.82, "Ge52–H85": 1.53, "O84–H85": 2.52, "Ge49–Ge52": 4.39}, "stiff_vibrations_per_cm": [1434, 1438, 2017, 2115, 3028, 3121, 3132, 3782], "bonded_neighbours_Å": {"Ge49": "O84 1.82, C80 1.96, Ge42 2.43, Ge41 2.44", "Ge52": "H85 1.53, H75 1.55, Ge45 2.44, Ge44 2.44", "O84": "H86 0.96, Ge49 1.82", "H85": "Ge52 1.53"}, "hirshfeld_charges_e": {"Ge49": 0.26, "Ge52": 0.12, "O84": -0.29, "H85": -0.06}, "gap_eV": {"r²SCAN+rVV10": 1.49, "HSE06-D3(BJ)": 1.86}, "dipole_e_Å": 0.16}]}, "structures": {"about": "Positions in Å of the reacting groups and the atoms that hold them, with the vacuum along +z. The minima and saddles are r²SCAN+rVV10's. The slab is periodic in its plane, so two bonded atoms may be printed a cell apart.", "the path's start": "Ge41 4.34 4.16 14.06; Ge42 7.15 6.97 14.01; Ge44 6.99 1.50 14.04; Ge45 9.82 4.32 14.02; Ge49 6.17 5.16 15.35; Ge52 7.94 3.38 15.29; H75 8.38 2.99 16.73; C80 5.68 5.79 17.14; O84 5.76 2.65 18.02; H85 6.71 2.51 17.89; H86 5.40 1.75 18.04", "the saddle": "Ge41 4.26 4.15 13.98; Ge42 7.19 6.97 14.03; Ge44 7.08 1.53 14.06; Ge45 9.82 4.27 14.05; Ge49 5.67 5.57 15.38; Ge52 8.14 3.23 15.47; H75 9.02 2.36 16.42; C80 4.80 6.83 16.59; O84 5.74 4.29 17.21; H85 6.53 3.76 16.91; H86 4.98 3.69 17.20", "the path's end": "Ge41 4.27 4.21 14.02; Ge42 7.13 7.05 14.01; Ge44 7.03 1.46 14.05; Ge45 9.86 4.29 14.06; Ge49 5.70 5.65 15.39; Ge52 8.78 2.52 15.35; H75 9.88 1.43 15.30; C80 4.84 6.62 16.86; O84 6.90 4.55 16.19; H85 8.54 2.75 16.84; H86 6.54 4.14 16.98"}, "run_times": ["relaxations with the learned potential PET-MAD and D3(BJ) (83 atoms): 44 s on 8 vCPUs (Intel Xeon).", "search for the step's paths with the learned potential PET-MAD and D3(BJ) (86 atoms): 2,001 s on 16 vCPUs (AMD EPYC).", "starts for a second search with the learned potential PET-MAD and D3(BJ) (86 atoms): 289 s on 8 vCPUs (AMD EPYC).", "searches for saddles and their ends with a learned potential, and not DFT (86 atoms): 44 s on one shared H100.", "single points on a second search's paths with the learned potential PET-MAD and D3(BJ) (86 atoms): 27 s on 4 vCPUs (AMD EPYC).", "search for the lowest product with the learned potential PET-MAD and D3(BJ) (86 atoms): 243 s on 16 vCPUs (AMD EPYC).", "first guesses at the step's saddles with the learned potential PET-MAD and D3(BJ) (86 atoms): 198 s on 16 vCPUs (Intel Xeon).", "relaxations with a learned potential, and not DFT (86 atoms): 21 s on one shared H100.", "checks of the proposed structures with the learned potential PET-MAD and D3(BJ) (86 atoms): 30 s on 8 vCPUs (AMD EPYC).", "single points of a molecule or a capped cluster in HSE06-D3(BJ), ωB97M-V, r²SCAN+rVV10, in a triple-zeta basis, in PySCF (26 atoms): 338 s on 16 vCPUs (AMD EPYC).", "single points of a molecule or a capped cluster in HSE06-D3(BJ), ωB97M-V, r²SCAN+rVV10, in a triple-zeta basis, in PySCF (3 atoms): 12 s on 8 vCPUs (AMD EPYC).", "single points of a molecule or a capped cluster in HSE06-D3(BJ), ωB97M-V, r²SCAN+rVV10, in a triple-zeta basis, in PySCF, 3 runs (29 atoms): 241 to 353 s each on 32 vCPUs (AMD EPYC, Intel Xeon)."]}